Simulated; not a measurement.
{"stack": "nitrided SiO₂ on Si(110)", "model": "The clean cell has 235 atoms and is 10.9 × 11.5 Å in the plane. It repeats 19 Å of Si and 13 Å of amorphous SiO₂, with no vacuum. In the plane the Si has r²SCAN's lattice constant (a = 5.444 Å). The film is one small, fully bonded network of about 2.3 g/cm³, which stands in for the glass. It has five N atoms near interface 1 and three near interface 2, but its band edges and permittivity are taken as the pure oxide's. The channel's atoms with one, two and three bonds to O or N number 11, 0 and 0 at interface 1, and 10, 0 and 1 at interface 2. The cell is one of 48 networks that were annealed by switching bonds under a model of springs, with four H atoms on chosen sorts of site. The learned potential PET-MAD relaxed the lowest, and r²SCAN chose among eight for a low energy, a clean gap, a small field in the channel and a usual density. The cell was aged until 47 anneals and pushes with PET-MAD proposed nothing that r²SCAN put 0.01 eV lower. r²SCAN then relaxed its atoms and its period. A real interface has many local structures, and this is only one.", "method": "Plane-wave PAW DFT, with waves that fade out about a cutoff of 510 eV and end at 561, the one k-point (¼, ¼, ¼) and 0.01 eV of Gaussian smearing. The meta-GGA r²SCAN and the screened hybrid HSE06 each relaxed all the atoms, at a fixed lattice. A layer's band edges are calculated apart, in the same functional on a k-mesh, and lined up by the potential at its inner atoms. They are the bulk material's, and lack a thin layer's confinement, though a monolayer's are those of the lone sheet. A crystal's have r²SCAN's shift from spin–orbit coupling, which nothing else has, and a glass's lie in the tails of its bands. The edges of Si are its own crystal's, unstrained, over the whole zone and with r²SCAN's shift from spin–orbit coupling. The edges of amorphous SiO₂ are the mean highest filled and lowest empty levels of 6 bulk cells of about 110 atoms, less any on an atom that lacks a bond. They lie in its bands' tails, lack spin–orbit coupling, and in HSE06 scatter by 0.03 and 0.02 eV. Learned potentials quenched those cells, which were picked from more for a low energy and a wide gap, and DFT relaxed them.", "known_errors": "Against 36 measured valence offsets at insulators, HSE06 was 0.73 eV off on average (36% of their size), mostly too low. That missed our marks, but beat predicting no change between like cases. Against 21 measured barriers for electrons, counted from either edge of the channel, HSE06 was 0.62 eV off on average (19% of their size). That missed our marks, but beat predicting no change between like cases. Laboratories differ by over 1 eV on several of these pairs, and many samples have an interlayer that these stacks lack. So small an interface with a glass has a dipole of its own: over the unstrained models of SiO₂ on Si(001), HSE06's barrier for holes runs from 3.4 to 4.1 eV, a range of 18%. G₀W₀'s edges aren't shown to be better than the hybrids'. It has no vertex terms or vibrations, its gap of Si is 1.41 eV, or 26% over the 1.12 measured at room temperature, and a start from r²SCAN made seven crystals' gaps 6 to 15% narrower.", "band_offsets": [{"at": "interface 1, Si(110) under nitrided SiO₂", "from": "Si", "into": "amorphous SiO₂", "barrier for holes, eV": {"HSE06": 3.48, "HISS": 3.94, "TASK": 3.28, "r²SCAN": 2.91}, "barrier for electrons, eV": {"HSE06": 2.87, "HISS": 3.19, "TASK": 4.22, "r²SCAN": 2.7}}, {"at": "interface 2, Si(110) under nitrided SiO₂", "from": "Si", "into": "amorphous SiO₂", "barrier for holes, eV": {"HSE06": 3.64, "HISS": 4.14, "TASK": 3.44, "r²SCAN": 3.07}, "barrier for electrons, eV": {"HSE06": 2.7, "HISS": 2.99, "TASK": 4.05, "r²SCAN": 2.53}}], "layers": [{"material": "Si", "heights_angstrom": [0.0, 18.9], "bulk_gap_eV": {"HSE06": 1.13, "HISS": 1.41, "TASK": 1.0, "r²SCAN": 0.76}, "the edges' shifts by G₀W₀ from HSE06, in the bulk crystal, eV": {"valence": -0.55, "conduction": -0.27}, "HSE06's slope of an electron's energy along z, eV/nm, by a fit that is drawn towards zero where the sites scatter": 0.01}, {"material": "amorphous SiO₂", "heights_angstrom": [18.9, 31.5], "bulk_gap_eV": {"HSE06": 7.47, "HISS": 8.54, "TASK": 8.5, "r²SCAN": 6.36}, "HSE06's slope of an electron's energy along z, eV/nm, by a fit that is drawn towards zero where the sites scatter": -0.15}], "this_cell's_own_gap_at_its_k_point_eV": {"HSE06": 1.85, "HISS": 2.14, "TASK": 1.75, "r²SCAN": 1.45}, "structure_in_HSE06": {"lattice_angstrom": [[10.889, 0.0, 0.0], [0.0, 11.549, 0.0], [-0.726, -0.429, 31.486]], "symbols": ["Si", "Si", "Si", "Si", "Si", "Si", "Si", "Si", "Si", "Si", "Si", "Si", "Si", "Si", "Si", "Si", "Si", "Si", "Si", "Si", "Si", "Si", "Si", "Si", "Si", "Si", "Si", "Si", "Si", "Si", "Si", "Si", "Si", "Si", "Si", "Si", "Si", "Si", "Si", "Si", "Si", "Si", "Si", "Si", "Si", "Si", "Si", "Si", "Si", "Si", "Si", "Si", "Si", "Si", "Si", "Si", "Si", "Si", "Si", "Si", "Si", "Si", "Si", "Si", "Si", "Si", "Si", "Si", "Si", "Si", "Si", "Si", "Si", "Si", "Si", "Si", "Si", "Si", "Si", "Si", "Si", "Si", "Si", "Si", "Si", "Si", "Si", "Si", "Si", "Si", "Si", "Si", "Si", "Si", "Si", "Si", "Si", "Si", "Si", "Si", "Si", "Si", "Si", "Si", "Si", "Si", "Si", "Si", "Si", "Si", "Si", "Si", "Si", "Si", "Si", "Si", "Si", "Si", "Si", "Si", "H", "H", "N", "N", "N", "N", "N", "N", "N", "N", "H", "Si", "H", "Si", "Si", "Si", "Si", "Si", "Si", "Si", "Si", "Si", "Si", "Si", "Si", "Si", "Si", "Si", "Si", "Si", "Si", "Si", "Si", "Si", "Si", "Si", "Si", "Si", "Si", "Si", "Si", "Si", "Si", "Si", "Si", "Si", "Si", "O", "O", "O", "O", "O", "O", "O", "O", "O", "O", "O", "O", "O", "O", "O", "O", "O", "O", "O", "O", "O", "O", "O", "O", "O", "O", "O", "O", "O", "O", "O", "O", "O", "O", "O", "O", "O", "O", "O", "O", "O", "O", "O", "O", "O", "O", "O", "O", "O", "O", "O", "O", "O", "O", "O", "O", "O", "O", "O", "O", "O", "O", "O", "O", "O", "O", "O", "O"], "positions_angstrom": [[1.08, 3.87, 1.1], [6.51, 3.7, 1.17], [2.36, 1.9, 1.08], [1.26, 11.35, 1.0], [7.74, 1.77, 0.88], [6.54, 11.33, 0.94], [2.54, 5.65, 0.69], [2.82, 9.53, 0.9], [1.33, 7.78, 0.55], [7.97, 5.52, 0.95], [7.97, 9.45, 1.05], [6.68, 7.49, 0.94], [10.73, 11.42, 2.89], [3.8, 1.78, 2.95], [5.22, 11.43, 2.88], [9.32, 1.78, 2.7], [10.79, 7.62, 2.61], [3.83, 5.71, 2.74], [3.97, 9.47, 2.91], [5.31, 7.54, 2.86], [9.36, 5.72, 2.82], [9.37, 9.5, 2.92], [10.61, 3.75, 2.94], [5.11, 3.74, 2.99], [1.16, 11.42, 4.83], [6.63, 11.44, 4.76], [1.14, 7.59, 4.66], [6.62, 7.58, 4.79], [2.49, 1.8, 4.87], [2.49, 5.67, 4.69], [1.15, 3.73, 4.79], [7.98, 1.81, 4.67], [7.98, 5.68, 4.75], [6.62, 3.75, 4.78], [2.51, 9.49, 4.76], [7.98, 9.5, 4.81], [10.68, 3.74, 6.7], [3.9, 1.81, 6.74], [3.87, 5.66, 6.62], [5.26, 3.74, 6.7], [9.32, 1.81, 6.63], [9.33, 5.66, 6.68], [10.67, 11.43, 6.72], [5.25, 11.43, 6.69], [3.88, 9.51, 6.68], [9.32, 9.5, 6.73], [10.68, 7.59, 6.62], [5.23, 7.58, 6.69], [1.17, 3.73, 8.6], [6.61, 3.74, 8.61], [2.53, 1.81, 8.65], [1.16, -0.11, 8.62], [7.96, 1.81, 8.57], [6.6, 11.43, 8.62], [2.52, 5.66, 8.55], [2.52, 9.51, 8.59], [1.16, 7.58, 8.56], [7.97, 5.66, 8.61], [7.96, 9.5, 8.64], [6.6, 7.58, 8.61], [-0.2, -0.12, 10.53], [3.88, 1.81, 10.57], [5.24, -0.12, 10.55], [9.33, 1.81, 10.49], [-0.2, 7.59, 10.5], [3.87, 5.66, 10.48], [3.87, 9.51, 10.52], [5.23, 7.59, 10.51], [9.33, 5.66, 10.53], [9.33, 9.51, 10.55], [-0.2, 3.73, 10.51], [5.24, 3.74, 10.51], [1.16, -0.11, 12.45], [6.6, -0.12, 12.48], [1.15, 7.59, 12.44], [6.6, 7.59, 12.42], [2.53, 1.8, 12.49], [2.51, 5.66, 12.41], [1.16, 3.73, 12.43], [7.95, 1.8, 12.41], [7.95, 5.67, 12.45], [6.61, 3.73, 12.41], [2.52, 9.52, 12.44], [7.97, 9.51, 12.48], [-0.27, 3.72, 14.28], [3.88, 1.78, 14.43], [3.92, 5.66, 14.29], [5.23, 3.71, 14.31], [9.29, 1.78, 14.34], [9.31, 5.67, 14.38], [-0.22, -0.11, 14.36], [5.29, -0.12, 14.46], [3.91, 9.54, 14.35], [9.33, 9.52, 14.41], [-0.21, 7.59, 14.37], [5.26, 7.61, 14.34], [1.11, 3.74, 16.14], [6.58, 3.7, 16.19], [2.42, 1.81, 16.3], [1.08, -0.13, 16.32], [7.94, 1.79, 16.28], [6.61, -0.16, 16.47], [2.49, 5.63, 16.13], [2.54, 9.57, 16.24], [1.27, 7.61, 16.2], [7.91, 5.65, 16.29], [8.07, 9.52, 16.41], [6.68, 7.64, 16.22], [-0.26, -0.06, 18.3], [3.74, 1.79, 18.23], [5.07, -0.09, 18.34], [9.32, 1.88, 18.17], [0.01, 7.51, 18.14], [3.92, 5.64, 17.95], [3.78, 9.39, 18.23], [5.21, 7.57, 17.99], [9.43, 5.72, 18.06], [9.48, 9.39, 18.37], [-0.17, 3.78, 18.06], [5.22, 3.72, 18.07], [8.45, 1.95, 19.38], [5.81, 7.54, -0.27], [5.18, 5.55, 21.31], [3.15, 1.42, 19.89], [-0.24, 4.9, 21.59], [0.65, 7.1, 19.75], [2.83, 7.17, 21.67], [-0.11, 8.03, 30.51], [2.64, 4.65, 30.72], [2.64, 1.73, 31.2], [2.72, 0.98, 30.52], [8.14, 6.15, 24.95], [7.86, 5.02, 25.84], [5.62, 9.18, 27.45], [4.6, 1.29, 20.83], [2.29, 5.21, 29.14], [-0.34, 10.61, 24.9], [3.8, 4.7, 26.63], [-0.2, 3.9, 27.85], [7.97, 1.95, -1.5], [10.28, 6.35, 20.72], [5.9, 7.14, 21.04], [1.85, 8.08, 20.52], [3.8, 8.13, 22.77], [8.2, 10.65, 28.38], [3.99, 9.99, 30.06], [0.68, 7.88, 28.97], [-0.44, 0.78, 27.24], [1.9, 10.72, 28.15], [3.44, 5.69, 21.01], [7.79, 2.44, 22.78], [5.51, 0.76, 23.68], [1.03, 3.92, 20.92], [1.65, 1.06, 20.62], [8.04, 11.04, 23.11], [4.84, 2.32, 28.11], [5.98, 4.04, 20.89], [9.12, 3.85, 30.26], [5.31, 6.99, 25.28], [3.43, 3.11, 30.64], [9.99, 4.52, 23.15], [9.67, 9.34, 30.57], [1.7, 10.22, 22.5], [8.53, 8.47, 21.25], [-0.38, 7.71, 26.16], [4.14, -0.06, 26.31], [0.91, 5.17, 25.44], [5.61, 0.4, 19.87], [0.67, 10.42, 23.69], [-0.56, 10.66, 31.27], [1.24, 4.15, 28.5], [4.22, 7.58, 24.23], [4.79, 9.2, 28.87], [9.06, 10.86, 24.34], [8.97, 0.13, 27.4], [2.49, 4.44, 21.43], [1.11, 9.24, 21.37], [9.34, 9.73, 29.05], [0.77, 6.8, 25.42], [3.64, 2.73, 29.09], [4.94, 2.85, 21.1], [2.75, 8.91, 19.43], [9.07, 5.94, 19.68], [9.58, 4.52, 28.86], [7.42, 7.33, 21.49], [9.16, 3.12, 23.34], [3.11, 9.05, 31.05], [8.59, 2.39, 29.83], [5.92, 7.48, 19.47], [5.0, 10.14, 26.32], [-0.46, 2.35, 27.5], [4.66, 0.67, 22.31], [8.24, 0.92, 22.32], [4.98, 10.85, 30.99], [4.7, 0.85, 27.51], [0.7, 0.26, 19.59], [-0.22, 9.29, 25.83], [9.03, 7.28, 25.69], [-0.51, 3.55, 31.19], [7.44, 0.0, 29.48], [0.04, 0.38, 25.75], [3.54, 5.33, 28.1], [-0.25, 4.72, 26.48], [8.28, 9.78, 22.15], [1.99, 0.12, 21.87], [1.49, 9.18, 28.41], [4.65, 3.32, 26.85], [8.28, 8.94, 31.27], [6.53, 11.05, 23.72], [-0.29, 7.46, 27.75], [7.31, 3.57, 21.7], [8.62, 9.05, 19.73], [2.62, 11.04, 26.72], [6.2, 2.29, 28.99], [0.46, 4.48, 24.06], [0.89, 2.35, 21.27], [6.47, 2.11, 23.73], [5.14, 8.3, 21.88], [7.14, 9.66, 27.69], [3.2, 5.83, 19.41], [0.62, 0.13, 28.29], [0.92, 3.98, 19.3], [1.73, 6.7, 29.27], [4.87, 3.37, 31.3], [3.08, 9.55, 23.03], [4.42, 0.67, 24.89], [2.37, 4.62, 25.85], [4.78, 5.54, 25.7], [8.97, 5.67, 23.64], [9.82, 7.58, 21.68], [6.32, 4.01, 19.3], [2.96, 11.04, 29.35], [8.06, 4.8, 31.01], [5.53, 7.75, 26.71], [6.73, 6.84, 24.53]]}, "run_times": ["r²SCAN relaxation (235 atoms): 43 s on 16 vCPUs (AMD EPYC).", "r²SCAN single point with a search for lower states in the DFT code (235 atoms): 89 s on 16 vCPUs (AMD EPYC).", "HSE06 relaxation (235 atoms): 224 s on 16 vCPUs (AMD EPYC).", "HSE06 single point with a search for lower states in the DFT code (235 atoms): 28 s on one H200.", "HISS single point with a search for lower states in the DFT code (235 atoms): 48 s on one H100.", "TASK single point with a search for lower states in the DFT code (235 atoms): 95 s on 16 vCPUs (AMD EPYC)."]}